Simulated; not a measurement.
{"formula": "Ba2Pt6BSb", "space_group": "R-3m", "property": "relaxed structure and formation energy", "method": {"name": "r²SCAN", "program": "our DFT code", "known_error": "On alloys and other crystals with few anions or none in our tests, it missed measured formation enthalpies by 0.05 eV per atom and volumes by 1.5% on average. Its competing phases and elements may have used any of our builds. Put on one zero, their energies agreed within 0.13 meV per atom in nine of ten, but about one magnetic run in fifty ended in another state."}, "notes": ["A learned potential took the relaxation's first steps, and DFT finished it. No distortion of lower symmetry was looked for, except any that an order of spins or orbitals brings, so the crystal may be unstable against one.", "The values with spin–orbit coupling rest on a further run, with no atom moved. All the others leave it out. In our tests on six compounds, our DFT code and VASP differed by 0.01 eV per atom on average in the coupling's effect on the formation energy.", "The hull is built from a list of measured and predicted phases of these elements, in the same method. Most of those were relaxed by a learned potential and then loosely by DFT, which in a few left the potential's cell as it was.", "In our tests the cohesive energies of 22 transition metals missed by 0.4 eV per atom on average, and a compound carries its elements' errors in proportion.", "The states at the Fermi level are averaged over about 0.1 eV.", "Our list of phases has no other structure of this formula, so none was compared."], "structure": {"cell": {"a": 6.172, "c": 18.611}, "sites": [["Ba", "6c", 0, 0, 0.2167], ["Pt", "18h", 0.1525, 0.8475, 0.6137], ["B", "3a", 0, 0, 0], ["Sb", "3b", 0, 0, 0.5]], "relaxed_in": "r²SCAN", "before_relaxation": {"source": "a calculated one from the Alexandria database", "space_group": "R-3m", "cell": {"a": 6.115, "c": 19.344}, "sites": [["Ba", "6c", 0, 0, 0.2174], ["Pt", "18h", 0.1554, 0.8446, 0.6118], ["B", "3a", 0, 0, 0], ["Sb", "3b", 0, 0, 0.5]]}}, "values": {"formation_energy_eV_per_atom": -0.698, "energy_above_hull_meV_per_atom": 50, "cohesive_energy_eV_per_atom": 5.39, "band_gap_eV": 0.0, "states_at_fermi_level_per_eV_per_atom": 0.43, "unenhanced_sommerfeld_coefficient_mJ_per_K2_per_mol_of_atoms": 1.0, "density_g_per_cm3": 12.8, "volume_Å3_per_atom": 20.47, "magnetic_order": "none", "formation_energy_with_spin_orbit_eV_per_atom": -0.654, "band_gap_with_spin_orbit_eV": 0.0, "states_at_fermi_level_with_spin_orbit_per_eV_per_atom": 0.41, "dimensions_of_bonding": 3, "is_polar": false, "nearest_neighbours_Å": {"Pt–B": 2.17, "Pt–Sb": 2.67, "Ba–Pt": 3.31}, "neighbours": {"Ba": "12 Pt (6 at 3.31, 3 at 3.55 and 3 at 3.61 Å), 3 Sb at 3.68 Å, 3 Ba at 4.02 Å and 1 B at 4.03 Å [3 more B at 4.17 Å]", "Pt": "1 B at 2.17 Å, 1 Sb at 2.67 Å, 4 Pt (2 at 2.76 and 2 at 2.82 Å) and 4 Ba (2 at 3.31, 1 at 3.55 and 1 at 3.61 Å) [2 more Pt at 3.35 Å]", "B": "6 Pt at 2.17 Å [BPt₆ octahedron, angles 79 to 101°]", "Sb": "6 Pt at 2.67 Å and 6 Ba at 3.68 Å [icosahedron]"}, "lowest_mixture_of_other_formulas": [{"formula": "BaPt4B", "space_group": "Pnma", "share_of_atoms": 0.6, "formation_energy_eV_per_atom": -0.655, "structure_is_by_analogy": true}, {"formula": "BaPtSb", "space_group": "P-6m2", "share_of_atoms": 0.18, "formation_energy_eV_per_atom": -1.094, "structure_is_from": "the Materials Project"}, {"formula": "BaPt5", "space_group": "P6/mmm", "share_of_atoms": 0.12, "formation_energy_eV_per_atom": -0.566, "structure_is_from": "the Materials Project"}, {"formula": "BaPt2Sb2", "space_group": "C2/m", "share_of_atoms": 0.1, "formation_energy_eV_per_atom": -0.897, "structure_is_from": "our own calculations"}], "energy_above_that_mixture_meV_per_atom": 50}, "notes_on_the_results": {"notes": ["The formation energy is relative to bcc Ba, fcc Pt, α-rhombohedral B and rhombohedral Sb.", "No lower state came from starting with parallel spins."]}, "run_times": {"relaxation_and_ground_state": ["The learned potential PET-MAD, first guess at the structure, which DFT may not use (10 atoms): 16 s on 4 vCPUs (AMD EPYC).", "Our DFT code, r²SCAN single point, 5 runs (10 atoms): from 12 s (196 k-points, light settings) to 23 s (448 k-points) on 4 vCPUs (AMD EPYC), summing to 87 s.", "Our DFT code, r²SCAN relaxation (10 atoms, 200 k-points, 7 steps): 9 s on 16 vCPUs (AMD EPYC).", "Our DFT code, r²SCAN single point with band energies (10 atoms, 245 k-points, bands at 162 k-points): 22 s on 16 vCPUs (Intel Xeon).", "Our DFT code, r²SCAN single point with density of states (10 atoms, 108 k-points, 864-point k-mesh for the density of states): 19 s on 4 vCPUs (AMD EPYC).", "Our DFT code, r²SCAN+SOC single point with density of states (10 atoms, 108 k-points, 864-point k-mesh for the density of states): 21 s on 16 vCPUs (AMD EPYC).", "Together these used 22 vCPU-minutes."]}}